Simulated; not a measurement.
{"formula": "AgGa9Al2", "space_group": "C2/m", "property": "optical response and colour of a metal", "method": {"name": "r²SCAN", "program": "dft", "known_error": "In our tests on 21 metals, its reflectance near 633 nm missed the measured one by 4 percentage points in the median, but by 19 to 28 in copper, TiN and AuAl₂, and in an earlier test by 38 in VN."}, "notes": ["The spectrum is that of independent particles, without local fields or spin–orbit coupling. The free electrons' damping isn't calculated, but taken as 0.1 eV. The transitions between bands are smeared by 0.1 eV, and their lifetimes, which would smooth peaks and dips, are left out.", "A reflectance is a flat surface's at normal incidence, and the colour is that of its mirror reflection in daylight. They and ε are means over polarisations. The film is free-standing and has that mean ε, and the sunlight is AM1.5G. The sphere is far smaller than the wavelength, and a value for a range is a mean over photon energy. The dip is the lowest clear local minimum from 390 to 750 nm, and its place is only rough.", "The lowest plasmon is taken as the first energy at which ε₁ rises through zero with an ε₂ under 2, or under 5 if that zero is sharp. The strongest peak of energy loss can lie far higher. Over 8 eV ε₁ often grazes zero, so the plasmon can be many eV wide, and another zero could have counted. Its energy hasn't been tested against measurement."], "structure": {"cell": {"a": 8.455, "b": 6.504, "c": 8.159, "beta": 106.11}, "sites": [["Ag", "2a", 0, 0, 0], ["Ga", "2b", 0, 0.5, 0], ["Ga", "4f", 0.25, 0.25, 0.5], ["Ga", "4i", 0.5012, 0, 0.3347], ["Ga", "8j", 0.2505, 0.2488, 0.1668], ["Al", "4i", 0.0021, 0, 0.3318]], "relaxed_in": "r²SCAN", "starting_structure": "a calculated one from the Alexandria database"}, "values": {"unscreened_plasma_energy_of_free_electrons_eV": 8.63, "least_unscreened_plasma_energy_over_polarisations_eV": 7.47, "polarisation_of_plasmon_and_onset": "in the direction in which the crystal conducts best", "lowest_plasmon_eV": 13.56, "interband_onset_eV": null, "reflectance_percent": {"450 nm": 84, "550 nm": 83, "633 nm": 81, "650 nm": 81}, "permittivity_at_633_nm": {"ε1": -35, "ε2": 36}, "dip_in_reflectance": {"wavelength_nm": 700, "reflectance_percent": 80}, "interband_ε2": {"0.5 eV": 179, "0.75 eV": 73, "1 eV": 48, "1.25 eV": 44, "1.5 eV": 39, "2 eV": 34, "3 eV": 11, "5 eV": 1.9}, "plasmonic_quality_−ε1/ε2_at_633_nm": 0.98, "colour_CIELAB": {"L*": 93, "a*": 0, "b*": -1, "C*": 1}, "sunlight_absorbed_by_an_opaque_piece_percent": 15, "daylight_through_a_10_nm_film_percent": 9, "width_of_hyperbolic_range_eV": 0.0, "absorption_of_a_small_sphere_in_water_um2_per_um3": {"400 to 700 nm": 4.6, "700 to 1350 nm": 1.6}, "mean_interband_ε2_from_800_to_2500_nm": 64}, "ground_state": {"method": "r²SCAN", "program": "dft", "energy_above_hull_meV_per_atom": 120, "magnetic_order": "none"}, "notes_on_the_results": {"notes": ["The free electrons' plasma energy is 8.63 eV (9.2 at 23° from a, 9.1 along b and 7.5 at 39° from c). The plasmon is given for light polarised in the direction in which the crystal conducts best. With the transitions between bands, the lowest plasmon lies at 13.56 eV, where that polarisation's ε₁ rises through zero and ε₂, with the free electrons' part, is 0.22.", "For light polarised in the direction in which the crystal conducts best, the ε₂ of the transitions between bands is already over 1 at 0.3 eV, the lowest energy that is looked at, so no onset is given. A clear window, in which it stays under 1 just above the plasmon, is looked for only where the plasmon lies under 5 eV.", "At 633 nm, by axis, ε is −45 + 31i along b, −38 + 30i at 30° from a and −22 + 46i at 46° from c. Depending on the polarisation, the reflectance runs from 74 to 85%, a contrast of 11 points.", "The absorption of a small sphere of it in water has no strong, clear peak between 0.5 and 5 eV, but rises to 41 μm² per μm³ by 5 eV. The sphere's plasmon needs ε₁ near −3.5 and a small ε₂."]}, "run_times": {"this_property": ["r²SCAN single point with independent-particle optics (12 atoms, 300 k-points, 150-point k-mesh for the optics, 138 bands, k·p interpolation between the k-points): 2.1 min on 16 vCPUs (Intel Xeon)."]}}